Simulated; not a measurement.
{"formula": "VCrRh2", "space_group": "P4/mmm", "property": "electric field gradients and quadrupole couplings", "method": {"name": "r²SCAN", "program": "dft", "known_error": "In our tests on 74 crystals, none a known magnet or with a U, 83 quadrupole couplings lay typically 10% from the measured ones, but small ones can be far off, and in four salts with nearly degenerate d orbitals Fe's Mössbauer splittings were mostly 1.6 to 3 times too large."}, "notes": ["The gradients are for atoms at rest. Vzz is the tensor's principal value of largest size. A coupling is the size of eQVzz/h, for the isotope's tabulated quadrupole moment Q (Stone, IAEA, INDC(NDS)-0833, 2021).", "The gradients are those of the magnetic state, whose order, uneven filling of the orbitals or slight distortion can give a site a gradient or an asymmetry that the structure's symmetry forbids. Where it makes a site's atoms differ, the largest is given. An NQR line leaves out the hyperfine field of that order, which would split it.", "The remaining notes are on the crystal's structure and ground state.", "r²SCAN puts the magnetic metals Cr, Fe and Co too low in energy beside many of their compounds, so one that has been made can seem unstable, most of all where that element is among its competing phases.", "r²SCAN can give a metal moments that are too large, or that the real one lacks, and can choose the wrong order."], "caution": "Some of these results are doubtful; see the notes after them.", "structure": {"cell": {"a": 3.875, "c": 3.584}, "sites": [["V", "1a", 0, 0, 0], ["Cr", "1c", 0.5, 0.5, 0], ["Rh", "2e", 0, 0.5, 0.5]], "relaxed_in": "r²SCAN", "starting_structure": "a calculated one from the Alexandria database"}, "values": {"sites": {"V": {"Vzz_1e21_V_per_m2": -0.98, "asymmetry": 0.0, "Vzz_axis": "along c", "isotope": "51V", "quadrupole_coupling_size_MHz": 1.23, "highest_NQR_line_MHz": 0.264}, "Cr": {"Vzz_1e21_V_per_m2": -1.7, "asymmetry": 0.0, "isotope": "53Cr", "quadrupole_coupling_size_MHz": 6.18, "highest_NQR_line_MHz": 3.09}, "Rh": {"Vzz_1e21_V_per_m2": 4.37, "asymmetry": 0.24}}}, "ground_state": {"method": "r²SCAN", "program": "dft", "energy_above_hull_meV_per_atom": 47, "magnetic_order": "antiferromagnetic"}, "notes_on_the_results": {"notes": ["By Löwdin's projections, V's d orbitals hold 3.82 electrons, and dxy + dx²−y² − (dxz + dyz)/2 − dz² is +0.01, with z along the axis of Vzz. These counts move charge from anions to cations, so they compare only between sites with like neighbours, and to about 0.03 electron. A positive imbalance makes Vzz more positive, but uneven p orbitals, which aren't counted, often outweigh it.", "At Cr and Rh, a coarser mesh of k-points may change the gradient by up to a quarter, or by 0.04 × 10²¹ V/m² where it is small."]}, "run_times": {"this_property": ["r²SCAN single point with electric field gradients, 2 runs (8 atoms, spin-polarised): 18 s (12×12×12 k-mesh) and 52 s (16×16×16 k-mesh) on 16 vCPUs.", "r²SCAN single point (8 atoms, 10×10×10 k-mesh, spin-polarised): 1.9 min on 4 vCPUs (Intel Xeon).", "Together these used 26 vCPU-minutes."]}}